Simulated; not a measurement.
{"formula": "BaCo2V2O8", "space_group": "R-3", "property": "magnetic ordering temperature, exchange couplings and magnons", "method": {"name": "r²SCAN+U (U = 2.3 eV on Co and 1 eV on V) fit to collinear orders' energies, with a classical Monte Carlo", "program": "The DFT code and UppASD 6.0.2", "known_error": "On oxides and fluorides with a U it was mostly too low, and came within a quarter of the measured ordering temperature for 7 of 9 in our first test but only 1 of 11 in a second, where it gave 0.1 to 2 times the measured one, and it was far too high for a ferromagnetic iodide."}, "notes": ["The couplings are from the energies of collinear orders, with the relaxed crystal held. 11 runs were made, in cells of up to 26 atoms. The k-meshes have 36 to 64 points.", "The magnons are from linear spin-wave theory without anisotropy.", "The Curie–Weiss temperature is much rougher than an ordering temperature, and can have the wrong sign where couplings compete.", "A coupling's neighbours are the number of such pairs that an atom of its first site has, on average.", "With the same couplings, quantum spins S would have mean-field and Curie–Weiss temperatures (S + 1)/S times as large as these classical ones.", "With a U the couplings and magnons may still be too strong. Classical spins order too low, which can hide that in the temperature.", "The remaining notes are on the crystal's structure and ground state.", "In our tests on oxides, the gap in r²SCAN with a U missed measured ones by 0.5 eV on average, and was about as often too wide as too narrow.", "r²SCAN+U can choose the wrong magnetic order, or give one to a crystal that really has none."], "caution": "Some of these results are doubtful; see the notes after them.", "values": {"neel_temperature_K": null, "mean_field_temperature_K": 20, "curie_weiss_temperature_K": -36, "model_keeps_the_order": true, "magnon_bandwidth_meV": 2.7, "fastest_magnon_speed_km_per_s": 0.31, "slowest_magnon_speed_km_per_s": 0.16, "mean_spins_with_what_they_induce_μB": {"Co": 3.0}, "chief_couplings": [{"pair": "Co–Co", "distance_Å": 2.94, "neighbours": 3, "spins": "opposed", "J_meV": -2.46}, {"pair": "Co–Co", "distance_Å": 5.08, "neighbours": 6, "spins": "parallel", "J_meV": -0.34}, {"pair": "Co–Co", "distance_Å": 5.87, "neighbours": 3, "spins": "opposed", "J_meV": 0.08}, {"pair": "Co–Co", "distance_Å": 7.71, "neighbours": 1, "spins": "opposed", "J_meV": -0.01}]}, "structure": {"cell": {"a": 5.077, "c": 22.474}, "sites": [["Ba", "3a", 0, 0, 0], ["Co", "6c", 0, 0, 0.1714], ["V", "6c", 0, 0, 0.4238], ["O", "6c", 0, 0, 0.35], ["O", "18f", 0.014, 0.3323, 0.1135]], "relaxed_in": "r²SCAN+U (U = 2.3 eV on Co and 1 eV on V)", "starting_structure": "a calculated one from the Open Quantum Materials Database"}, "ground_state": {"method": "r²SCAN+U", "program": "dft", "energy_above_hull_meV_per_atom": 8, "magnetic_order": "antiferromagnetic"}, "notes_on_the_results": {"notes": ["They are fitted to E = −Σ J e·e over pairs of unit vectors, so a positive J favours parallel spins. There are 4 couplings, out to 7.7 Å, which take in those of longer bonds. The fit misses the energies by 0.00 meV per spin, where those energies span 7.2 meV per spin.", "All of one atom's couplings add up to: Co +5.11 meV. In such a sum each counts as positive where it favours this order. In the model, parallel spins lie 7.2 meV per spin above this order, with the structure held.", "In the model this order is stable against every small turn, so no spiral, canting or other order lies lower.", "In a classical Monte Carlo (UppASD) it orders at 2.4 K, against 20 K in mean field. Many other orders have almost the same energy, and the order in which the simulated sample began may only be frozen in, so the Monte Carlo's figure is an upper bound.", "The remaining notes are on the crystal's structure and ground state.", "The crystal lies 8 meV per atom above another structure of this formula, a measured one (COD 1560796) in space group I4_1/acd."]}, "run_times": {"this_property": ["r²SCAN+U single point, 2 runs (13 atoms, 64 k-points, spin-polarised): 11 to 13 s each on 4 vCPUs (AMD EPYC).", "r²SCAN+U single point, 9 runs (26 atoms, spin-polarised): from 9 s (49 k-points) to 24 s (36 k-points) on 16 vCPUs (AMD EPYC), summing to 2.3 min.", "UppASD, classical Heisenberg Monte Carlo temperature scan with the model's ground state and spin waves (2 spins and 13 couplings per cell, supercells of some thousands of spins): 18 s on 16 vCPUs (AMD EPYC).", "Together these used 43 vCPU-minutes."]}}